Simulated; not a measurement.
{"formula": "C13H21ClO4", "space_group": "P-1", "property": "relaxed structure and formation energy", "method": {"name": "r²SCAN+rVV10", "program": "dft", "known_error": "On molecular and organic crystals with hydrogen in our tests, none with a Hubbard U, it put 14 formation energies 0.1 eV per atom below their measured enthalpies, and made volumes 5% too small, on average. Its competing phases and elements may have used any of our builds. Put on one zero, their energies agreed within 0.13 meV per atom in nine of ten, but about one magnetic run in fifty ended in another state."}, "notes": ["The hull is built from a list of measured and predicted phases of these elements, in the same method. Most of those were relaxed by a learned potential and then loosely by DFT, which in a few left the potential's cell as it was.", "The formation energy leaves out zero-point energy, which matters with so much hydrogen.", "The cohesive energy is relative to free atoms, and not to free molecules.", "An organic compound can lie far above the hull and still keep, since its bonds change only over high barriers.", "The groups are judged by their atoms' distances, and leave out bonds to metals.", "A label such as C1 counts that element's sites, in the structure's order.", "The formation energy is relative to graphite, H₂ molecules, O₂ molecules and Cl₂ molecules.", "Our list of phases has no other structure of this formula, so none was compared.", "In a crystal of molecules, the gap in r²SCAN+rVV10 was typically 35 to 45% narrower than by G₀W₀ in our tests."], "structure": {"cell": {"a": 8.529, "b": 8.445, "c": 9.786, "alpha": 101.96, "beta": 102.9, "gamma": 97.78}, "sites": [["C", "2i", 0.0112, 0.4968, 0.3079], ["C", "2i", 0.0577, 0.3812, 0.1911], ["C", "2i", 0.1189, 0.987, 0.7116], ["C", "2i", 0.1883, 0.335, 0.6846], ["C", "2i", 0.2837, 0.0708, 0.7007], ["C", "2i", 0.3184, 0.3015, 0.9304], ["C", "2i", 0.3188, 0.2617, 0.771], ["C", "2i", 0.375, 0.7391, 0.1834], ["C", "2i", 0.3918, 0.8092, 0.7322], ["C", "2i", 0.4134, 0.9242, 0.2438], ["C", "2i", 0.419, 0.7266, 0.5908], ["C", "2i", 0.4259, -0.0031, 0.7784], ["C", "2i", 0.4845, 0.3399, 0.7519], ["H", "2i", 0.0218, 0.0505, 0.6704], ["H", "2i", 0.0492, 0.7104, 0.8759], ["H", "2i", 0.0482, 0.5683, 0.6266], ["H", "2i", 0.088, 0.8603, 0.6458], ["H", "2i", 0.1156, 0.5878, 0.3803], ["H", "2i", 0.1086, 0.4474, 0.1214], ["H", "2i", 0.1193, 0.9843, 0.8226], ["H", "2i", 0.1493, 0.317, 0.2403], ["H", "2i", 0.2027, 0.2472, 0.9466], ["H", "2i", 0.2314, 0.1231, 0.5131], ["H", "2i", 0.2627, 0.6886, 0.2081], ["H", "2i", 0.3353, 0.4347, 0.9698], ["H", "2i", 0.3506, 0.7127, 0.0656], ["H", "2i", 0.367, 0.7855, 0.5066], ["H", "2i", 0.3676, 0.5952, 0.563], ["H", "2i", 0.417, 0.2595, 0.9962], ["H", "2i", 0.4131, 0.9576, 0.3574], ["H", "2i", 0.4307, 0.0269, 0.8935], ["H", "2i", 0.449, 0.2563, 0.399], ["H", "2i", 0.4738, 0.3269, 0.637], ["H", "2i", 0.4901, 0.5281, 0.1973], ["O", "2i", 0.1034, 0.415, 0.7635], ["O", "2i", 0.1651, 0.3216, 0.5542], ["O", "2i", 0.2867, 0.0421, 0.5521], ["O", "2i", 0.3445, 0.7298, 0.8108], ["Cl", "2i", 0.2465, 0.0109, 0.153]], "relaxed_in": "r²SCAN+rVV10", "before_relaxation": {"source": "a measured one from the Crystallography Open Database", "space_group": "P-1", "cell": {"a": 8.481, "b": 8.717, "c": 10.213, "alpha": 102.49, "beta": 103.96, "gamma": 95.69}, "sites": [["C", "2i", 0.0087, 0.488, 0.3106], ["C", "2i", 0.0623, 0.3767, 0.2005], ["C", "2i", 0.1222, 0.9942, 0.7083], ["C", "2i", 0.1833, 0.3342, 0.6862], ["C", "2i", 0.2875, 0.0769, 0.704], ["C", "2i", 0.3057, 0.2948, 0.9242], ["C", "2i", 0.3146, 0.2608, 0.7729], ["C", "2i", 0.3754, 0.739, 0.1689], ["C", "2i", 0.4045, 0.8229, 0.7314], ["C", "2i", 0.4054, 0.9163, 0.2332], ["C", "2i", 0.4306, 0.7443, 0.595], ["C", "2i", 0.4318, 0.0044, 0.78], ["C", "2i", 0.482, 0.3378, 0.7639], ["H", "2i", 0.0344, 0.0501, 0.6699], ["H", "2i", 0.0344, 0.6938, 0.8658], ["H", "2i", 0.0455, 0.5729, 0.6366], ["H", "2i", 0.1016, 0.8837, 0.653], ["H", "2i", 0.1049, 0.5624, 0.3766], ["H", "2i", 0.1188, 0.4388, 0.151], ["H", "2i", 0.1245, 0.9956, 0.805], ["H", "2i", 0.1375, 0.3127, 0.2446], ["H", "2i", 0.1978, 0.2463, 0.9275], ["H", "2i", 0.238, 0.097, 0.523], ["H", "2i", 0.2716, 0.6903, 0.1819], ["H", "2i", 0.3213, 0.4101, 0.9631], ["H", "2i", 0.3639, 0.7193, 0.0676], ["H", "2i", 0.3753, 0.7939, 0.5229], ["H", "2i", 0.3849, 0.6309, 0.5702], ["H", "2i", 0.3922, 0.2497, 0.979], ["H", "2i", 0.4076, 0.936, 0.3338], ["H", "2i", 0.436, 0.0321, 0.8812], ["H", "2i", 0.4512, 0.2435, 0.3977], ["H", "2i", 0.4786, 0.3279, 0.6648], ["H", "2i", 0.4986, 0.5474, 0.1892], ["O", "2i", 0.1054, 0.4254, 0.7618], ["O", "2i", 0.1573, 0.3165, 0.5613], ["O", "2i", 0.2948, 0.0504, 0.5621], ["O", "2i", 0.3628, 0.7437, 0.805], ["Cl", "2i", 0.2387, 0.0025, 0.1424]]}}, "values": {"formation_energy_eV_per_atom": -0.335, "energy_above_hull_meV_per_atom": 139, "cohesive_energy_eV_per_atom": 4.49, "band_gap_eV": 4.17, "gap_is_direct": true, "least_direct_gap_eV": 4.17, "density_g_per_cm3": 1.39, "volume_Å3_per_atom": 8.46, "magnetic_order": "none", "covalent_groups_of_non_metals_per_formula_unit": {"C13H21ClO4": 1}, "dimensions_of_bonding": 0, "is_polar": false, "nearest_neighbours_Å": {"H–O": 0.98, "C–H": 1.09, "C–O": 1.22, "C–C": 1.5, "C–Cl": 1.83}, "neighbours": {"C1": "2 H at 1.09 Å (108° apart), 1 O at 1.45 Å and 1 C at 1.50 Å (O–C–C 107°)", "C2, C3, C6 and C11": "3 H at 1.09 to 1.10 Å and 1 C at 1.50 to 1.53 Å", "C4": "2 O at 1.23 and 1.32 Å (123° apart) and 1 C at 1.52 Å", "C5": "1 O at 1.43 Å and 3 C (1 at 1.52, 1 at 1.56 and 1 at 1.57 Å)", "C7": "4 C at 1.52 to 1.57 Å", "C8 and C13": "2 H at 1.09 Å (107° apart) and 2 C at 1.51 to 1.54 Å (C–C–C 111 to 112°)", "C9": "1 O at 1.22 Å and 2 C at 1.50 and 1.52 Å", "C10": "1 H at 1.09 Å, 2 C at 1.51 and 1.52 Å (C–C–C 112°) and 1 Cl at 1.83 Å", "C12": "1 H at 1.09 Å and 3 C (2 at 1.52 and 1 at 1.56 Å)", "H1, H2, H3, H4, H5, H6, H7, H8, H9, H11, H12, H13, H14, H15, H16, H17, H18, H19, H20 and H21": "1 C at 1.09 to 1.10 Å", "H10": "1 O at 0.98 Å, facing 1 O at 1.84 Å (O–H···O 146°)", "O1": "2 C at 1.32 and 1.45 Å (117° apart)", "O2 and O4": "1 C at 1.22 to 1.23 Å", "O3": "1 H at 0.98 Å and 1 C at 1.43 Å", "Cl": "1 C at 1.83 Å"}, "lowest_mixture_of_other_formulas": [{"formula": "CH4", "space_group": "I-43m", "share_of_atoms": 0.385, "formation_energy_eV_per_atom": -0.258, "structure_is_from": "the Materials Project"}, {"formula": "(H3O)Cl·3H2O", "space_group": "P2_1", "share_of_atoms": 0.359, "formation_energy_eV_per_atom": -1.045, "structure_is_by_analogy": true}, {"formula": "C", "share_of_atoms": 0.256}], "energy_above_that_mixture_meV_per_atom": 139}, "measured": ["Measured at 193 K: a = 8.481 Å, b = 8.717 Å, c = 10.213 Å, α = 102.49°, β = 103.96° and γ = 95.69° (Ressault et al., Organic letters, 2012; COD 1503555). The relaxed volume is 6.6% smaller. In the measured cell, the relaxed fractional coordinates put every atom but H within 0.22 Å of its measured place, and every H within 0.33 Å. A measured place of H is often rough, above all where it was found with X-rays, which hardly see H and put it too near the atom that it is bonded to."], "notes_on_the_results": {"notes": ["DFT reaches this structure both by itself and after a learned potential has taken the relaxation's first steps. No distortion of lower symmetry was looked for, except any that an order of spins or orbitals brings, so the crystal may be unstable against one.", "Its volume ends 7% smaller than in the measured structure from which it began. The calculation leaves out thermal and zero-point expansion.", "The strongest bonds, judged by their lengths, form separate C₁₃H₂₁O₄Cl groups, and the shortest contact between those is H–H at 2.16 Å. Between atoms other than H it is O–O at 3.02 Å.", "No moments survive from a start with parallel spins.", "The band gap is direct, at the zone-boundary point k = (0.5, 0.5, −0.5). Here k is in the reciprocal axes of the conventional cell."]}, "run_times": {"relaxation_and_ground_state": ["The learned potential PET-MAD, first guess at the structure, which DFT may not use (78 atoms): 35 s on 4 vCPUs (Intel Xeon).", "r²SCAN+rVV10 single point, 2 runs (78 atoms, 18 k-points, spin-polarised): 24 to 31 s each on 16 vCPUs (Intel Xeon).", "r²SCAN+rVV10 relaxation, 4 runs (78 atoms): from 18 s (18 k-points, 2 steps) to 72 s (18 k-points, 15 steps) on 16 vCPUs (Intel Xeon), summing to 2.9 min.", "r²SCAN+rVV10 single point with band energies, 2 runs (78 atoms, 18 k-points): 42 s (bands at 52 k-points) and 69 s (bands at 97 k-points) on 16 vCPUs (Intel Xeon).", "Together these used 92 vCPU-minutes."]}}